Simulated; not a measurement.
{"formula": "CaNi4Ag", "space_group": "F-43m", "property": "Bader charges", "method": {"name": "r²SCAN, with Bader's analysis of the density", "program": "our DFT code", "known_error": "In our tests on over 100 crystals, our DFT code's and VASP's mean charges of an element differed by 0.01 e in the median, and by about 0.3 e at most, in perchlorates, where our DFT code's match a calculation with all the electrons."}, "notes": ["A Bader charge is not an oxidation state: in a salt it's usually smaller, and in an alloy it also counts how the atoms share the space.", "Our own script averages the atoms' charges, and gives any maximum of the density on a bond between two like atoms of a non-metal or metalloid to those atoms.", "Electrons between the atoms, as in an electride, count as an atom's unless the density has a maximum there.", "The remaining notes are on the crystal's structure and ground state.", "r²SCAN can give a metal moments that are too large, or that the real one lacks, and can choose the wrong order."], "values": {"mean_charges_e": {"Ca": 1.31, "Ni": -0.28, "Ag": -0.2}, "mean_basin_volumes_Å3": {"Ca": 11.4, "Ni": 13.5, "Ag": 18.0}}, "structure": {"cell": {"a": 6.934}, "sites": [["Ca", "4a", 0, 0, 0], ["Ni", "16e", 0.6246, 0.6246, 0.6246], ["Ag", "4c", 0.25, 0.25, 0.25]], "relaxed_in": "r²SCAN", "starting_structure": "a calculated one from the Alexandria database"}, "ground_state": {"method": "r²SCAN", "program": "our DFT code", "energy_above_hull_meV_per_atom": 95, "magnetic_order": "ferromagnetic"}, "run_times": {"this_property": ["Our DFT code, r²SCAN single point with Bader charges (6 atoms, 1,024 k-points, spin-polarised): 40 s on 4 vCPUs (AMD EPYC)."]}}